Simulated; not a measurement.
{"formula": "Zr6InC", "space_group": "R-3", "property": "plasma frequency and Fermi velocity", "method": {"name": "r²SCAN", "program": "The DFT code and BoltzTraP2 26.3.1", "known_error": "In our tests on 28 metals, its plasma frequencies missed the measured ones by 13% in the median and were mostly too high, most of all in the magnets Fe and FeSn, at 1.7 and 2.6 times the measured."}, "notes": ["BoltzTraP2 interpolated the bands from 690 irreducible k-points. The sums over the Fermi surface are at 300 K, without spin–orbit coupling. The plasma frequency is Drude's, unscreened. All electrons are taken to have one mean free path λ, which isn't calculated. Correlations that make electrons heavier are left out.", "These are the figures of the magnetic order that is given, and can change much with that order."], "caution": "The crystal's structure or ground state is in some doubt; see the notes after the results.", "structure": {"cell": {"a": 8.648, "c": 7.805}, "sites": [["Zr", "18f", 0.0733, 0.245, 0.6616], ["In", "3a", 0, 0, 0], ["C", "3b", 0, 0, 0.5]], "relaxed_in": "r²SCAN", "starting_structure": "a calculated one from the Alexandria database"}, "values": {"plasma_frequency_eV": 2.05, "rms_fermi_velocity_1e5_m_per_s": 2.46, "resistivity_times_mean_free_path_1e-16_ohm_m2": 30.9, "lowest_plasma_frequency_eV": 2.01, "highest_plasma_frequency_eV": 2.14, "resistivity_times_mean_free_path_along_best_axis_1e-16_ohm_m2": 28.9, "resistivity_times_mean_free_path_along_worst_axis_1e-16_ohm_m2": 32.0, "spin_polarisation_of_current_percent": 27}, "ground_state": {"method": "r²SCAN", "program": "dft", "energy_above_hull_meV_per_atom": 80, "magnetic_order": "ferromagnetic", "kind_of_order_is_decided_in_this_method": false}, "notes_on_the_results": {"notes": ["The plasma frequency is 2.01 eV in the ab plane and 2.14 along c, with a root mean square of 2.05.", "The resistivity times λ is 32.0 × 10⁻¹⁶ Ω m² in the ab plane and 28.9 along c, with a harmonic mean of 30.9.", "The mean plasma frequency is 1.64 eV for the majority spin and 1.24 eV for the minority spin, which add in squares. In these sums the two spins have 0.33 and 0.23 states per eV and atom, with root-mean-square velocities of 2.55 and 2.33 × 10⁵ m/s. With one relaxation time, the current's spin polarisation is 27%, in favour of the majority spin.", "The remaining notes are on the crystal's structure and ground state.", "The magnetic order is undecided, since the lowest states are too close to rank with confidence. DFT often gives a metal weak moments that the real one lacks, so this one's may not be real."]}, "run_times": {"this_property": ["r²SCAN single point with band energies, 5 runs (8 atoms, 540 k-points, spin-polarised): from 30 s (bands at 90 k-points) to 52 s (bands at 320 k-points) on 16 vCPUs, summing to 2.9 min.", "BoltzTraP2, band interpolation and Boltzmann transport, 3 runs (8 atoms): from 4 s (11 bands, 90 irreducible k-points) to 8 s (12 bands, 690 irreducible k-points) on 4 vCPUs (Intel Xeon), summing to 16 s.", "Together these used 47 vCPU-minutes."]}}